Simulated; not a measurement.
{"material": "amorphous Dy₀.₆Ga₀.₄O₁.₅ on Si", "family": "amorphous insulators on silicon, germanium and other cubic channels", "design": {"channel": "Si", "host": "Dy", "guest": "Ga", "share": 0.4, "nitrogen": 0}, "what": "one periodic stack of amorphous Dy₀.₆Ga₀.₄O₁.₅ and Si(001), with two interfaces", "formula": "Dy29Ga19O88Si88", "method": "A stack is periodic, with two abrupt interfaces on Si(001), and has no native oxide, interlayer, hydrogen or fixed charge. The insulator has just enough extra anions to take the electrons of the faces' cut bonds. The insulator was melted and quenched between the faces by the learned potential PET-MAD, with every mass set to 25 u, under restraints that keep the channel whole, its back bonds free of anions, the anions apart and the film unpolarised. Then r²SCAN relaxed it for up to about eight steps at one k-point, with the channel's inner planes held, and lined up the two sides by the potentials at their atoms. The insulator's edges are medians over 6 cells of the glass alone, which PET-MAD quenched and r²SCAN relaxed. They are from PBE0 with 1/ε∞ of exact exchange, in one snapshot of PET-MAD's zero-point and 300 K vibrations. The channel's edges are HSE06's at r²SCAN's lattice, with the valence edge raised as spin–orbit coupling raises r²SCAN's. The code is our DFT code, but for the channel's lattice and spin–orbit shift and the glass's ε∞, which are VASP's.", "check_against_measurements": {"summary": "This method failed its check, against internal photoemission from one group on 12 channels and photoemission from seven groups on silicon. Between channels, a change in the insulator's conduction edge over the channel's valence edge was 0.68 eV off (root mean square), where 0.5 was allowed and predicting no change gives 0.70. A change of insulator was 0.69 eV off for electrons, against 0.64, and 0.87 for holes, against 0.92. Without silica, both were about twice as far off as predicting no change. Against internal photoemission, the conduction edges of insulators other than silica lay 0.5 eV too low on silicon, on average, and 0.5 eV too high on germanium. Barriers for holes were 0.7 eV too high on average, and Al₂O₃'s and HfO₂'s on silicon 0.9 to 2.3 eV too high. Nine of the alloy channels weren't compared, SiGe among them. The channel's gap, which the barrier for electrons subtracts, is unchecked, as are the density, the permittivity and the bonds.", "properties": {}}, "known_limit": "Where our DFT code holds a lanthanide's 4f shell in the core, it uses pslibrary's PAW files with an added f projector. That projector was set by agreement with VASP, so a repeat in VASP isn't wholly independent.", "caveats": ["The potential feels no long-range field, and it sets where the ions near the interface end up, and so the interface's dipole. Melting eight pairs again in r²SCAN moved their mean barriers by up to 0.7 eV, and the standard errors leave that out.", "A stack has a gap if r²SCAN gives it over 0.3 eV at its one k-point. The others are averaged in, and the mean is unsound if they are the majority.", "The learned potential treated Dy as Y. DFT has Dy with its 4f shell in the core, so the edges leave out any 4f levels.", "By our own rule, a cell is partly crystallised if its cations' strongest Bragg peak is over half a perfect crystal's. Glassy ones have 0.15 to 0.4 of it, and some lie between.", "The hybrid's gaps of these glasses can miss those of real films by about 2 eV either way. Silica's is 9.9 eV against a measured 8.9 (Afanas'ev and Stesmans, 2000)."], "against_photoemission": "This very pair wasn't compared. This design may miss by another amount.", "this_stack": {"electron_barrier_ev": 1.098, "hole_barrier_ev": 3.121, "r2scan_gap_at_one_k_point_ev": 1.262}, "mean_of_all_stacks": {"electron_barrier_ev": 1.11, "hole_barrier_ev": 3.107, "percent_with_a_gap": 90.0}, "partly_crystallised": false, "strongest_bragg_peak_of_the_cations": 0.199, "mean_atom_of_the_channel_faces": {"bonds_to_insulator_anions": 2.0, "bonds_to_insulator_cations": 0.0, "bonds_along_the_face": 0.0, "share_with_under_four_bonds": 0.0}, "largest_force_left_ev_angstrom": 0.134, "quench_ps": 14.1, "structure_from_learned_potential": {"lattice_angstrom": [[10.88, 0.0, 0.0], [0.0, 10.88, 0.0], [0.0, 0.0, 31.449]], "sites_fractional": [["Si", 0.0215, 0.0247, 0.4365], ["Si", 0.2353, 0.2244, 0.4284], ["Si", 0.9893, 0.4844, 0.4234], ["Si", 0.2837, 0.7743, 0.434], ["Si", 0.4914, 0.9838, 0.4297], ["Si", 0.7691, 0.2884, 0.4341], ["Si", 0.5213, 0.5386, 0.4332], ["Si", 0.7565, 0.7218, 0.4383], ["Si", 0.131, 0.3687, 0.3859], ["Si", 0.3788, 0.1198, 0.387], ["Si", 0.1264, 0.8761, 0.3939], ["Si", 0.3802, 0.6341, 0.3876], ["Si", 0.6183, 0.3813, 0.3921], ["Si", 0.8767, 0.1329, 0.3931], ["Si", 0.6414, 0.8714, 0.3933], ["Si", 0.8783, 0.6275, 0.3855], ["Si", 0.9984, 0.2484, 0.3452], ["Si", 0.2475, 0.9971, 0.3461], ["Si", 0.005, 0.7562, 0.3466], ["Si", 0.2543, 0.5032, 0.3459], ["Si", 0.501, 0.2527, 0.3468], ["Si", 0.7541, 0.0034, 0.3486], ["Si", 0.5101, 0.7563, 0.3461], ["Si", 0.7471, 0.4995, 0.3459], ["Si", 0.125, 0.125, 0.3027], ["Si", 0.375, 0.375, 0.3027], ["Si", 0.125, 0.625, 0.3027], ["Si", 0.375, 0.875, 0.3027], ["Si", 0.625, 0.125, 0.3027], ["Si", 0.875, 0.375, 0.3027], ["Si", 0.625, 0.625, 0.3027], ["Si", 0.875, 0.875, 0.3027], ["Si", 0.0, 0.0, 0.2595], ["Si", 0.25, 0.25, 0.2595], ["Si", 0.0, 0.5, 0.2595], ["Si", 0.25, 0.75, 0.2595], ["Si", 0.5, 0.0, 0.2595], ["Si", 0.75, 0.25, 0.2595], ["Si", 0.5, 0.5, 0.2595], ["Si", 0.75, 0.75, 0.2595], ["Si", 0.125, 0.375, 0.2162], ["Si", 0.375, 0.125, 0.2162], ["Si", 0.125, 0.875, 0.2162], ["Si", 0.375, 0.625, 0.2162], ["Si", 0.625, 0.375, 0.2162], ["Si", 0.875, 0.125, 0.2162], ["Si", 0.625, 0.875, 0.2162], ["Si", 0.875, 0.625, 0.2162], ["Si", 0.0, 0.25, 0.173], ["Si", 0.25, 0.0, 0.173], ["Si", 0.0, 0.75, 0.173], ["Si", 0.25, 0.5, 0.173], ["Si", 0.5, 0.25, 0.173], ["Si", 0.75, 0.0, 0.173], ["Si", 0.5, 0.75, 0.173], ["Si", 0.75, 0.5, 0.173], ["Si", 0.125, 0.125, 0.1297], ["Si", 0.375, 0.375, 0.1297], ["Si", 0.125, 0.625, 0.1297], ["Si", 0.375, 0.875, 0.1297], ["Si", 0.625, 0.125, 0.1297], ["Si", 0.875, 0.375, 0.1297], ["Si", 0.625, 0.625, 0.1297], ["Si", 0.875, 0.875, 0.1297], ["Si", 0.0004, 0.9997, 0.084], ["Si", 0.2516, 0.2475, 0.0876], ["Si", 0.998, 0.5003, 0.0853], ["Si", 0.2493, 0.7512, 0.0841], ["Si", 0.4997, 0.0002, 0.085], ["Si", 0.7495, 0.2491, 0.0833], ["Si", 0.5007, 0.4982, 0.0862], ["Si", 0.7504, 0.7494, 0.0845], ["Si", 0.1284, 0.373, 0.0456], ["Si", 0.3679, 0.1198, 0.042], ["Si", 0.1247, 0.8732, 0.0378], ["Si", 0.3796, 0.6254, 0.0426], ["Si", 0.6114, 0.3649, 0.0397], ["Si", 0.8808, 0.1295, 0.0385], ["Si", 0.6249, 0.8783, 0.0405], ["Si", 0.8716, 0.6185, 0.039], ["Si", 0.0334, 0.2396, 0.997], ["Si", 0.232, 0.0204, 0.9935], ["Si", 0.9767, 0.7645, 0.9951], ["Si", 0.2678, 0.4803, 0.003], ["Si", 0.4596, 0.2583, 0.9943], ["Si", 0.7737, 0.9813, 0.9971], ["Si", 0.5179, 0.7338, 0.9974], ["Si", 0.7135, 0.5133, 0.9991], ["O", 0.5972, 0.3296, 0.8722], ["Dy", 0.3308, 0.4544, 0.603], ["O", 0.5531, 0.0452, 0.4707], ["Dy", 0.0318, 0.9974, 0.8281], ["O", 0.2886, 0.1373, 0.8277], ["O", 0.4868, 0.3035, 0.7137], ["O", 0.7575, 0.2467, 0.5732], ["Dy", 0.8894, 0.524, 0.5144], ["Dy", 0.6035, 0.1465, 0.7379], ["Dy", 0.5302, 0.6885, 0.6365], ["O", 0.1995, 0.3056, 0.7548], ["Ga", 0.2698, 0.4281, 0.7874], ["O", 0.2192, 0.3632, 0.89], ["Dy", 0.7277, 0.0229, 0.6174], ["O", 0.5337, 0.0419, 0.5937], ["Ga", 0.2722, 0.5113, 0.91], ["Dy", 0.008, 0.3489, 0.7745], ["Ga", 0.3588, 0.229, 0.5204], ["Ga", 0.5584, 0.3078, 0.6586], ["O", 0.1756, 0.5668, 0.6371], ["O", 0.9544, 0.8724, 0.6967], ["Dy", 0.3077, 0.7501, 0.5518], ["O", 0.8454, 0.7345, 0.8539], ["O", 0.901, 0.5569, 0.6564], ["Dy", 0.4869, 0.6995, 0.8835], ["Dy", 0.067, 0.996, 0.648], ["Ga", 0.0238, 0.5454, 0.6145], ["O", 0.4808, 0.5756, 0.5805], ["O", 0.9973, 0.3155, 0.9561], ["O", 0.5204, 0.0904, 0.866], ["Ga", 0.3577, 0.892, 0.6695], ["O", 0.4056, 0.0492, 0.6813], ["O", 0.6164, 0.8539, 0.884], ["O", 0.1311, 0.1278, 0.4464], ["Dy", 0.2678, 0.118, 0.7529], ["O", 0.6677, 0.2729, 0.7877], ["O", 0.2902, 0.9685, 0.9491], ["O", 0.2443, 0.0572, 0.6135], ["O", 0.9503, 0.862, 0.78], ["O", 0.8885, 0.3102, 0.7117], ["O", 0.2964, 0.2973, 0.4688], ["Ga", 0.5493, 0.5951, 0.527], ["Ga", 0.1973, 0.0306, 0.5572], ["Dy", 0.3906, 0.266, 0.8739], ["O", 0.1299, 0.128, 0.9834], ["O", 0.4615, 0.0387, 0.7718], ["Ga", 0.0782, 0.2929, 0.5612], ["Dy", 0.5588, 0.9583, 0.5316], ["O", 0.7313, 0.2517, 0.4832], ["Dy", 0.8732, 0.1464, 0.5218], ["O", 0.7866, 0.0456, 0.7321], ["O", 0.3625, 0.8743, 0.8557], ["O", 0.6246, 0.6306, 0.9848], ["O", 0.4743, 0.7904, 0.952], ["O", 0.1312, 0.5018, 0.807], ["Dy", 0.8353, 0.316, 0.6377], ["O", 0.8202, 0.0019, 0.8513], ["O", 0.4751, 0.6682, 0.8123], ["O", 0.4457, 0.4976, 0.9114], ["O", 0.8701, 0.4022, 0.4417], ["O", 0.9558, 0.636, 0.5682], ["Ga", 0.8175, 0.8774, 0.7445], ["Ga", 0.4064, 0.109, 0.6248], ["Dy", 0.7064, 0.1771, 0.8469], ["O", 0.4244, 0.2784, 0.6246], ["Ga", 0.0861, 0.8648, 0.7383], ["O", 0.6898, 0.4941, 0.5274], ["O", 0.6885, 0.8634, 0.7866], ["O", 0.493, 0.3121, 0.5352], ["O", 0.7637, 0.9835, 0.546], ["O", 0.9498, 0.5049, 0.8711], ["O", 0.8808, 0.512, 0.7739], ["O", 0.1903, 0.9456, 0.777], ["O", 0.4564, 0.5233, 0.4806], ["O", 0.0087, 0.7235, 0.946], ["Dy", 0.5183, 0.9858, 0.9273], ["O", 0.5987, 0.5345, 0.7454], ["O", 0.9015, 0.1226, 0.6475], ["Dy", 0.856, 0.7558, 0.652], ["O", 0.4379, 0.7662, 0.7005], ["O", 0.4075, 0.3879, 0.8172], ["O", 0.6635, 0.1758, 0.6639], ["O", 0.8296, 0.7253, 0.4842], ["O", 0.1371, 0.7048, 0.7525], ["Dy", 0.9409, 0.8426, 0.54], ["O", 0.9681, 0.3374, 0.5201], ["Ga", 0.4604, 0.4683, 0.7183], ["O", 0.4867, 0.1929, 0.9487], ["Ga", 0.6073, 0.4482, 0.913], ["O", 0.2419, 0.3216, 0.552], ["O", 0.1455, 0.8729, 0.5473], ["O", 0.2752, 0.6614, 0.8826], ["Ga", 0.6549, 0.3252, 0.5344], ["O", 0.9941, 0.2088, 0.8216], ["O", 0.3395, 0.0639, 0.5273], ["Dy", 0.247, 0.6506, 0.6956], ["O", 0.0525, 0.1233, 0.5588], ["O", 0.3777, 0.8062, 0.6175], ["O", 0.0134, 0.3753, 0.6069], ["O", 0.6719, 0.4343, 0.6574], ["O", 0.8424, 0.2089, 0.8961], ["O", 0.1037, 0.8007, 0.8456], ["Dy", 0.1623, 0.8279, 0.9104], ["O", 0.9325, 0.8914, 0.6073], ["Dy", 0.7852, 0.5129, 0.7158], ["Ga", 0.9116, 0.1388, 0.7081], ["Ga", 0.4084, 0.0158, 0.8281], ["O", 0.7334, 0.0182, 0.9475], ["O", 0.7496, 0.7294, 0.7156], ["O", 0.3844, 0.883, 0.4436], ["Ga", 0.7357, 0.8557, 0.8436], ["O", 0.3323, 0.539, 0.7469], ["O", 0.0276, 0.9894, 0.9006], ["O", 0.9597, 0.9886, 0.482], ["O", 0.741, 0.4618, 0.9501], ["O", 0.5107, 0.7636, 0.5268], ["Dy", 0.2424, 0.4998, 0.4899], ["O", 0.2567, 0.7055, 0.4786], ["O", 0.1952, 0.8575, 0.6834], ["Ga", 0.8709, 0.0475, 0.9088], ["O", 0.8719, 0.8711, 0.987], ["O", 0.2105, 0.5493, 0.9622], ["O", 0.6379, 0.6282, 0.4454], ["Dy", 0.5634, 0.738, 0.7557], ["O", 0.6813, 0.8223, 0.6296], ["O", 0.4167, 0.5312, 0.6653], ["O", 0.3609, 0.3701, 0.9856], ["O", 0.6571, 0.5723, 0.8751], ["O", 0.2415, 0.5682, 0.5512], ["Dy", 0.2663, 0.737, 0.8127], ["Dy", 0.8441, 0.6188, 0.9081], ["Dy", 0.0138, 0.3227, 0.8876], ["O", 0.0743, 0.0912, 0.714], ["Dy", 0.9829, 0.6466, 0.8127], ["Dy", 0.5915, 0.4595, 0.815], ["O", 0.0498, 0.5389, 0.4672]]}, "structure_after_r2scan": {"lattice_angstrom": [[10.88, 0.0, 0.0], [0.0, 10.88, 0.0], [0.0, 0.0, 31.449]], "sites_fractional": [["Si", 0.0181, 0.0246, 0.438], ["Si", 0.2305, 0.223, 0.43], ["Si", 0.986, 0.4834, 0.4252], ["Si", 0.2812, 0.7747, 0.4355], ["Si", 0.4871, 0.9831, 0.4318], ["Si", 0.765, 0.2903, 0.4351], ["Si", 0.5186, 0.5382, 0.4347], ["Si", 0.7524, 0.7203, 0.4397], ["Si", 0.1285, 0.3685, 0.3872], ["Si", 0.3757, 0.1193, 0.3885], ["Si", 0.1239, 0.8762, 0.3952], ["Si", 0.378, 0.6346, 0.389], ["Si", 0.6153, 0.3815, 0.3926], ["Si", 0.8739, 0.1332, 0.3946], ["Si", 0.6381, 0.8715, 0.395], ["Si", 0.8767, 0.6275, 0.3869], ["Si", 0.9969, 0.2474, 0.3458], ["Si", 0.2462, 0.9964, 0.3467], ["Si", 0.0039, 0.7552, 0.3469], ["Si", 0.2533, 0.5025, 0.3466], ["Si", 0.4987, 0.251, 0.3471], ["Si", 0.7525, 0.0021, 0.3491], ["Si", 0.5093, 0.7555, 0.3466], ["Si", 0.7464, 0.4994, 0.3463], ["Si", 0.125, 0.125, 0.3027], ["Si", 0.375, 0.375, 0.3027], ["Si", 0.125, 0.625, 0.3027], ["Si", 0.375, 0.875, 0.3027], ["Si", 0.625, 0.125, 0.3027], ["Si", 0.875, 0.375, 0.3027], ["Si", 0.625, 0.625, 0.3027], ["Si", 0.875, 0.875, 0.3027], ["Si", 0.0, 0.0, 0.2595], ["Si", 0.25, 0.25, 0.2595], ["Si", 0.0, 0.5, 0.2595], ["Si", 0.25, 0.75, 0.2595], ["Si", 0.5, 0.0, 0.2595], ["Si", 0.75, 0.25, 0.2595], ["Si", 0.5, 0.5, 0.2595], ["Si", 0.75, 0.75, 0.2595], ["Si", 0.125, 0.375, 0.2162], ["Si", 0.375, 0.125, 0.2162], ["Si", 0.125, 0.875, 0.2162], ["Si", 0.375, 0.625, 0.2162], ["Si", 0.625, 0.375, 0.2162], ["Si", 0.875, 0.125, 0.2162], ["Si", 0.625, 0.875, 0.2162], ["Si", 0.875, 0.625, 0.2162], ["Si", 0.0, 0.25, 0.173], ["Si", 0.25, 0.0, 0.173], ["Si", 0.0, 0.75, 0.173], ["Si", 0.25, 0.5, 0.173], ["Si", 0.5, 0.25, 0.173], ["Si", 0.75, 0.0, 0.173], ["Si", 0.5, 0.75, 0.173], ["Si", 0.75, 0.5, 0.173], ["Si", 0.125, 0.125, 0.1297], ["Si", 0.375, 0.375, 0.1297], ["Si", 0.125, 0.625, 0.1297], ["Si", 0.375, 0.875, 0.1297], ["Si", 0.625, 0.125, 0.1297], ["Si", 0.875, 0.375, 0.1297], ["Si", 0.625, 0.625, 0.1297], ["Si", 0.875, 0.875, 0.1297], ["Si", 0.0005, 0.9996, 0.0844], ["Si", 0.2516, 0.2478, 0.0879], ["Si", 0.9986, 0.4998, 0.0858], ["Si", 0.2496, 0.7506, 0.0849], ["Si", 0.5001, 0.0002, 0.0859], ["Si", 0.7502, 0.2489, 0.0837], ["Si", 0.5015, 0.4975, 0.0863], ["Si", 0.7508, 0.749, 0.0848], ["Si", 0.1279, 0.3736, 0.046], ["Si", 0.3695, 0.1191, 0.0433], ["Si", 0.1254, 0.8725, 0.0391], ["Si", 0.3791, 0.6257, 0.0434], ["Si", 0.6132, 0.3641, 0.0398], ["Si", 0.8816, 0.1304, 0.039], ["Si", 0.6237, 0.8786, 0.0415], ["Si", 0.8725, 0.6177, 0.0396], ["Si", 0.0356, 0.2386, 0.9979], ["Si", 0.2331, 0.0187, 0.9958], ["Si", 0.9767, 0.7653, 0.9973], ["Si", 0.2688, 0.4802, 0.0042], ["Si", 0.46, 0.2574, 0.9958], ["Si", 0.7734, 0.9813, 0.9991], ["Si", 0.517, 0.7347, 0.9989], ["Si", 0.7142, 0.515, 0.0004], ["O", 0.5986, 0.3322, 0.8731], ["Dy", 0.3193, 0.4526, 0.6049], ["O", 0.5467, 0.0453, 0.4733], ["Dy", 0.0273, 0.9941, 0.8301], ["O", 0.2991, 0.1414, 0.8276], ["O", 0.4823, 0.3006, 0.7157], ["O", 0.7493, 0.2407, 0.5749], ["Dy", 0.8813, 0.5236, 0.5156], ["Dy", 0.6047, 0.1476, 0.7393], ["Dy", 0.5186, 0.6876, 0.6367], ["O", 0.1963, 0.2964, 0.7564], ["Ga", 0.2645, 0.4214, 0.789], ["O", 0.2227, 0.3634, 0.8921], ["Dy", 0.722, 0.0195, 0.6183], ["O", 0.5241, 0.0373, 0.5968], ["Ga", 0.2748, 0.5134, 0.9107], ["Dy", 0.0036, 0.3407, 0.7745], ["Ga", 0.3519, 0.2275, 0.522], ["Ga", 0.5501, 0.3021, 0.6598], ["O", 0.1664, 0.563, 0.6399], ["O", 0.9473, 0.862, 0.6976], ["Dy", 0.2977, 0.748, 0.5521], ["O", 0.8493, 0.7352, 0.8547], ["O", 0.892, 0.5496, 0.6579], ["Dy", 0.4871, 0.7011, 0.8843], ["Dy", 0.0573, 0.9882, 0.6488], ["Ga", 0.0157, 0.5403, 0.616], ["O", 0.4693, 0.5709, 0.5821], ["O", 0.0029, 0.3135, 0.9563], ["O", 0.5284, 0.0925, 0.8674], ["Ga", 0.3472, 0.8892, 0.6705], ["O", 0.3898, 0.0471, 0.6834], ["O", 0.6198, 0.8532, 0.886], ["O", 0.1269, 0.1275, 0.4496], ["Dy", 0.2705, 0.1121, 0.7529], ["O", 0.6662, 0.2764, 0.7886], ["O", 0.2903, 0.9667, 0.9513], ["O", 0.2334, 0.0522, 0.6151], ["O", 0.9496, 0.8632, 0.7811], ["O", 0.8823, 0.3045, 0.713], ["O", 0.2916, 0.2963, 0.4707], ["Ga", 0.5417, 0.5921, 0.5289], ["Ga", 0.1872, 0.029, 0.5583], ["Dy", 0.3933, 0.2672, 0.875], ["O", 0.1332, 0.1277, 0.9858], ["O", 0.4667, 0.0337, 0.7724], ["Ga", 0.0699, 0.2906, 0.562], ["Dy", 0.5501, 0.9567, 0.5336], ["O", 0.7247, 0.254, 0.4844], ["Dy", 0.8641, 0.1441, 0.5216], ["O", 0.7824, 0.0402, 0.7335], ["O", 0.3674, 0.8818, 0.859], ["O", 0.6238, 0.6316, 0.9873], ["O", 0.4747, 0.7898, 0.9533], ["O", 0.121, 0.4839, 0.8091], ["Dy", 0.8278, 0.3122, 0.6388], ["O", 0.8192, 0.0019, 0.8531], ["O", 0.4748, 0.6726, 0.8132], ["O", 0.4484, 0.5015, 0.9132], ["O", 0.8648, 0.4044, 0.4441], ["O", 0.9436, 0.6336, 0.571], ["Ga", 0.8167, 0.8713, 0.7449], ["Ga", 0.3947, 0.1064, 0.6263], ["Dy", 0.7105, 0.1812, 0.8479], ["O", 0.4114, 0.2757, 0.6278], ["Ga", 0.0835, 0.8651, 0.7397], ["O", 0.683, 0.4925, 0.5312], ["O", 0.6895, 0.8566, 0.7879], ["O", 0.4866, 0.307, 0.5387], ["O", 0.7548, 0.9814, 0.5474], ["O", 0.951, 0.5078, 0.8736], ["O", 0.879, 0.5085, 0.7752], ["O", 0.1933, 0.9417, 0.7796], ["O", 0.4518, 0.5209, 0.482], ["O", 0.0095, 0.7258, 0.9481], ["Dy", 0.5187, 0.9847, 0.9281], ["O", 0.5917, 0.5341, 0.7463], ["O", 0.8957, 0.1186, 0.6491], ["Dy", 0.8463, 0.7489, 0.6523], ["O", 0.4284, 0.7649, 0.702], ["O", 0.4045, 0.3911, 0.8193], ["O", 0.6567, 0.171, 0.6655], ["O", 0.8241, 0.7243, 0.4862], ["O", 0.1358, 0.7041, 0.7563], ["Dy", 0.9309, 0.8418, 0.5411], ["O", 0.9558, 0.3363, 0.5227], ["Ga", 0.4538, 0.4654, 0.7194], ["O", 0.4853, 0.1912, 0.9501], ["Ga", 0.6098, 0.452, 0.9134], ["O", 0.2341, 0.319, 0.5538], ["O", 0.1347, 0.8702, 0.5508], ["O", 0.2761, 0.6642, 0.8833], ["Ga", 0.6483, 0.3229, 0.5359], ["O", 0.9902, 0.206, 0.8236], ["O", 0.3316, 0.0622, 0.5299], ["Dy", 0.241, 0.6473, 0.6979], ["O", 0.0423, 0.121, 0.5598], ["O", 0.3646, 0.8014, 0.6191], ["O", 0.0081, 0.3703, 0.6089], ["O", 0.6651, 0.4266, 0.6594], ["O", 0.844, 0.2115, 0.8979], ["O", 0.1039, 0.8031, 0.8481], ["Dy", 0.1625, 0.8289, 0.9133], ["O", 0.9185, 0.8901, 0.6089], ["Dy", 0.7791, 0.5073, 0.7174], ["Ga", 0.9066, 0.1332, 0.7091], ["Ga", 0.4175, 0.019, 0.8292], ["O", 0.733, 0.0191, 0.9496], ["O", 0.7458, 0.7224, 0.717], ["O", 0.3816, 0.8824, 0.4474], ["Ga", 0.737, 0.8544, 0.8446], ["O", 0.3239, 0.5321, 0.7483], ["O", 0.0255, 0.9891, 0.9027], ["O", 0.9557, 0.9864, 0.4837], ["O", 0.7417, 0.4668, 0.951], ["O", 0.5041, 0.7608, 0.5305], ["Dy", 0.2372, 0.4988, 0.4905], ["O", 0.2519, 0.705, 0.4802], ["O", 0.1862, 0.8529, 0.6856], ["Ga", 0.8697, 0.0499, 0.9105], ["O", 0.8707, 0.8704, 0.9892], ["O", 0.2131, 0.5504, 0.9632], ["O", 0.6353, 0.6259, 0.4489], ["Dy", 0.5606, 0.738, 0.7554], ["O", 0.671, 0.821, 0.6329], ["O", 0.4088, 0.5303, 0.6669], ["O", 0.3612, 0.3693, 0.9876], ["O", 0.6582, 0.5758, 0.8755], ["O", 0.2311, 0.566, 0.5525], ["Dy", 0.2679, 0.7543, 0.8143], ["Dy", 0.8456, 0.6234, 0.9098], ["Dy", 0.0172, 0.3251, 0.8877], ["O", 0.0674, 0.0784, 0.7165], ["Dy", 0.9857, 0.6407, 0.8137], ["Dy", 0.5879, 0.4629, 0.8158], ["O", 0.0447, 0.5366, 0.4696]]}, "definitions": "The barrier for holes is the channel's valence edge less the insulator's, and that for electrons is the insulator's conduction edge less the channel's. By our own rule, the glass's valence edge passes over one filled level for every 20 anions, which in oxides usually puts it 0.2 to 0.7 eV under the highest, and with nitrogen can put it further. Its conduction edge passes over up to as many empty levels that are spread over fewer than ten atoms.", "run_times": ["r²SCAN and HSE06 on the channel's crystal in our DFT code (8 atoms): 26 s on 16 vCPUs (Intel Xeon).", "melt, quench and vibrations of the glass with PET-MAD, 6 runs (105 atoms): 1,174 to 2,427 s each on 4 vCPUs (AMD EPYC, Intel Xeon).", "r²SCAN relaxation of the glass in our DFT code, 6 runs (105 atoms): 135 to 325 s each on 16 vCPUs (AMD EPYC, Intel Xeon).", "levels of the glass in our DFT code, once with HSE06 and twice with dielectric-dependent PBE0, 6 runs (105 atoms): 336 to 485 s each on 16 vCPUs (AMD EPYC, Intel Xeon).", "melt and quench of the insulator on the channel with PET-MAD, 10 runs (224 atoms): 1,111 to 2,996 s each on 16 vCPUs (AMD EPYC).", "r²SCAN relaxation of the stack in our DFT code, 10 runs (224 atoms): 106 to 343 s each on 16 vCPUs (AMD EPYC, Intel Xeon)."]}